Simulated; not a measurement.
{"material": "amorphous La₀.₆Si₀.₄O₁.₀₃N₀.₄₄ on GaN", "family": "amorphous insulators on GaN and silicon carbide", "design": {"channel": "GaN", "host": "La", "guest": "Si", "share": 0.4, "nitrogen": 0.3}, "what": "one cell of amorphous La₀.₆Si₀.₄O₁.₀₃N₀.₄₄", "formula": "La24N18O41Si16", "method": "Quenched from the melt with the learned potential PET-MAD, which also gave the vibrations, and relaxed with its cell in r²SCAN (our DFT code). The gap with vibrations is from one snapshot, so its difference from the gap at rest is noisy. A gap is at Γ. It passes over one filled level for every 20 anions, and up to as many empty ones that are spread over fewer than ten atoms. The optical permittivity is from r²SCAN in VASP.", "check_against_measurements": {"summary": "Barriers for holes were compared with 18 photoemission values from three groups, mostly of simple oxides on GaN. A change of insulator within one group's values was 0.63 eV off, against 1.03 eV for predicting no change, but among the metal oxides alone it was hardly better than predicting no change. Barriers for electrons failed the same check (1.6 eV off, no better than no change), and oxynitrides, the interface's own dipole and the other properties are unchecked.", "properties": {"barrier for holes": {"bar": "missed, with an error in a change of 0.63 eV, where 0.5 was allowed and predicting no change gives 1.03", "least_change_taken_as_resolved": "0.65 eV"}}, "failed": {"barrier for electrons": "an error in a change of 1.63 eV, against a bar of 0.50 and 1.60 for predicting no change"}}, "known_limit": "Against 12 measured cases on GaN and SiC, ten of this method's conduction edges were within about 0.8 eV, as often high as low. MgO's was about 3 eV too low, and that of an oxide of Al and Ti 1.5 eV too high. So a change in the barrier for electrons between insulators was no better than predicting none.", "caveats": ["By our own rule, a cell is partly crystallised if its cations' strongest Bragg peak is over half a perfect crystal's. Glassy ones have 0.15 to 0.4 of it, and some lie between.", "The hybrid's gaps of these glasses can miss those of real films by about 2 eV either way. Silica's is 9.9 eV against a measured 8.9 (Afanas'ev and Stesmans, 2000), and MgO's barriers on GaN are 2.3 eV for holes and 0.1 for electrons, against a measured 1.2 and 2.8 (Supardan and colleagues, 2019)."], "quench_ps": 13.8, "partly_crystallised": false, "density_g_cm3": 5.031, "optical_permittivity_zz": 3.99, "gap_ev": {"r2scan": 3.235, "hse06": 4.144, "dielectric_dependent_pbe0": 4.891, "dielectric_dependent_pbe0_with_vibrations": 4.394}, "cations": {"La": {"anions_around": 6.667, "median_bond_angstrom": 2.533}, "Si": {"anions_around": 3.938, "median_bond_angstrom": 1.676}}, "largest_force_left_ev_angstrom": 0.068, "structure_from_learned_potential": {"lattice_angstrom": [[11.521, 0.0, 0.0], [0.0, 11.521, 0.0], [0.0, 0.0, 11.521]], "sites_fractional": [["O", 0.1249, 0.9266, 0.1015], ["La", 0.0757, 0.7385, 0.2159], ["La", 0.8289, 0.5865, 0.3506], ["La", 0.0462, 0.0442, 0.2755], ["O", 0.3012, 0.7575, 0.6433], ["N", 0.948, 0.2014, 0.1831], ["O", 0.275, 0.6182, 0.399], ["La", 0.8374, 0.4321, 0.6784], ["La", 0.3829, 0.8326, 0.8171], ["Si", 0.186, 0.0124, 0.6247], ["O", 0.8836, 0.6402, 0.1382], ["N", 0.271, 0.0456, 0.5094], ["La", 0.3142, 0.9297, 0.1448], ["Si", 0.8038, 0.207, 0.1538], ["O", 0.5742, 0.5762, 0.3952], ["O", 0.546, 0.1612, 0.9791], ["O", 0.7176, 0.7654, 0.0376], ["O", 0.4751, 0.8287, 0.308], ["La", 0.3568, 0.235, 0.0593], ["N", 0.7046, 0.177, 0.2692], ["Si", 0.604, 0.987, 0.7025], ["La", 0.3028, 0.2048, 0.3859], ["O", 0.536, 0.5699, 0.9508], ["O", 0.0884, 0.2485, 0.4481], ["N", 0.0808, 0.1132, 0.6552], ["Si", 0.5716, 0.2315, 0.2981], ["O", 0.3223, 0.2125, 0.8349], ["Si", 0.0049, 0.1652, 0.5307], ["O", 0.7218, 0.913, 0.4122], ["La", 0.9004, 0.8586, 0.5184], ["N", 0.3691, 0.0201, 0.9611], ["O", 0.1962, 0.8776, 0.3114], ["Si", 0.2729, 0.0783, 0.867], ["O", 0.2054, 0.3674, 0.0221], ["O", 0.7234, 0.3681, 0.5275], ["N", 0.9245, 0.7838, 0.9439], ["N", 0.6193, 0.1313, 0.6822], ["La", 0.7522, 0.5031, 0.0058], ["O", 0.7832, 0.0955, 0.0596], ["O", 0.6573, 0.5606, 0.1892], ["N", 0.2741, 0.0035, 0.7432], ["Si", 0.3517, 0.4534, 0.7068], ["La", 0.414, 0.1514, 0.6493], ["O", 0.7743, 0.3717, 0.8502], ["Si", 0.2972, 0.5368, 0.2861], ["N", 0.0458, 0.4243, 0.6771], ["La", 0.3214, 0.8349, 0.4482], ["O", 0.7102, 0.5854, 0.8057], ["O", 0.4587, 0.1826, 0.2288], ["La", 0.6044, 0.7837, 0.5004], ["O", 0.0134, 0.59, 0.8384], ["N", 0.4221, 0.5464, 0.2079], ["Si", 0.1659, 0.768, 0.6804], ["N", 0.9421, 0.0548, 0.4538], ["O", 0.1559, 0.1122, 0.9356], ["N", 0.3344, 0.361, 0.5963], ["O", 0.267, 0.4012, 0.3275], ["N", 0.8903, 0.8815, 0.1653], ["N", 0.5875, 0.9568, 0.8504], ["La", 0.5403, 0.4193, 0.5226], ["N", 0.8913, 0.2127, 0.6262], ["N", 0.4911, 0.4897, 0.7265], ["O", 0.2159, 0.1681, 0.2099], ["O", 0.8944, 0.9935, 0.7692], ["O", 0.362, 0.7615, 0.0295], ["La", 0.2856, 0.5671, 0.0057], ["La", 0.7384, 0.1497, 0.5026], ["La", 0.5321, 0.7287, 0.1234], ["Si", 0.0502, 0.7158, 0.9071], ["N", 0.1478, 0.7841, 0.8222], ["La", 0.7064, 0.9638, 0.2156], ["Si", 0.5511, 0.5132, 0.2685], ["O", 0.1029, 0.6463, 0.6334], ["La", 0.0788, 0.3538, 0.1998], ["O", 0.119, 0.8797, 0.6001], ["La", 0.1345, 0.4618, 0.4902], ["O", 0.5441, 0.7183, 0.7657], ["La", 0.9804, 0.0019, 0.9851], ["Si", 0.8563, 0.7689, 0.078], ["O", 0.9907, 0.4711, 0.3491], ["La", 0.7443, 0.7983, 0.8246], ["N", 0.2431, 0.5109, 0.7875], ["O", 0.7716, 0.6835, 0.5264], ["O", 0.7082, 0.9009, 0.6523], ["O", 0.9603, 0.7309, 0.3806], ["O", 0.9505, 0.1876, 0.8546], ["O", 0.5301, 0.2134, 0.4373], ["Si", 0.5196, 0.0222, 0.9663], ["O", 0.7606, 0.3239, 0.0855], ["O", 0.5662, 0.375, 0.2936], ["O", 0.4913, 0.9369, 0.6273], ["La", 0.7222, 0.1897, 0.8784], ["Si", 0.9472, 0.118, 0.7298], ["La", 0.1257, 0.2977, 0.8365], ["O", 0.1156, 0.6681, 0.0213], ["Si", 0.5656, 0.5858, 0.8116], ["O", 0.5422, 0.9463, 0.0849], ["O", 0.1927, 0.56, 0.1935], ["Si", 0.1033, 0.5424, 0.7375]]}, "structure_after_r2scan": {"lattice_angstrom": [[11.71, -0.037, 0.479], [-0.037, 11.396, -0.389], [0.479, -0.389, 11.636]], "sites_fractional": [["O", 0.1135, 0.9318, 0.1071], ["La", 0.0633, 0.742, 0.1966], ["La", 0.8177, 0.5632, 0.3278], ["La", 0.0609, 0.0585, 0.2844], ["O", 0.3089, 0.7498, 0.6312], ["N", 0.9621, 0.1831, 0.176], ["O", 0.247, 0.5981, 0.391], ["La", 0.8447, 0.4172, 0.7016], ["La", 0.3793, 0.8238, 0.8088], ["Si", 0.1979, 0.0078, 0.6225], ["O", 0.8749, 0.6369, 0.1273], ["N", 0.2863, 0.043, 0.5056], ["La", 0.3059, 0.9334, 0.1377], ["Si", 0.8225, 0.2209, 0.1633], ["O", 0.5097, 0.5932, 0.4135], ["O", 0.5451, 0.1613, 0.9885], ["O", 0.7167, 0.7585, 0.0387], ["O", 0.4677, 0.8258, 0.2977], ["La", 0.3626, 0.2443, 0.0758], ["N", 0.7167, 0.198, 0.275], ["Si", 0.6204, 0.9755, 0.7047], ["La", 0.3122, 0.2097, 0.3946], ["O", 0.5456, 0.5393, 0.9656], ["O", 0.0947, 0.2308, 0.4585], ["N", 0.0816, 0.1011, 0.6557], ["Si", 0.5847, 0.2553, 0.3098], ["O", 0.3458, 0.2092, 0.8361], ["Si", 0.007, 0.1522, 0.5424], ["O", 0.6994, 0.9477, 0.4097], ["La", 0.8716, 0.8541, 0.4786], ["N", 0.3754, 0.0106, 0.9487], ["O", 0.1856, 0.8643, 0.3025], ["Si", 0.287, 0.0792, 0.866], ["O", 0.2119, 0.3644, 0.0109], ["O", 0.7385, 0.3824, 0.543], ["N", 0.9285, 0.7938, 0.9532], ["N", 0.6307, 0.1185, 0.6743], ["La", 0.7415, 0.5032, 0.0198], ["O", 0.7865, 0.1224, 0.0585], ["O", 0.6351, 0.5861, 0.2082], ["N", 0.2788, 0.0062, 0.7372], ["Si", 0.351, 0.4652, 0.707], ["La", 0.4334, 0.1422, 0.6421], ["O", 0.7605, 0.3637, 0.8751], ["Si", 0.2771, 0.5194, 0.2705], ["N", 0.0505, 0.4149, 0.6691], ["La", 0.2999, 0.8054, 0.4258], ["O", 0.7066, 0.5809, 0.7951], ["O", 0.476, 0.2161, 0.239], ["La", 0.5789, 0.8002, 0.4731], ["O", 0.001, 0.5963, 0.8247], ["N", 0.4115, 0.5235, 0.2053], ["Si", 0.1727, 0.7637, 0.6742], ["N", 0.9413, 0.0507, 0.4562], ["O", 0.1679, 0.1156, 0.9388], ["N", 0.3569, 0.3593, 0.6015], ["O", 0.2343, 0.3828, 0.2958], ["N", 0.8667, 0.8805, 0.1821], ["N", 0.6125, 0.9647, 0.8532], ["La", 0.5582, 0.4428, 0.5374], ["N", 0.8934, 0.2043, 0.6439], ["N", 0.4766, 0.5218, 0.7418], ["O", 0.2558, 0.1334, 0.2128], ["O", 0.8827, 0.0137, 0.7989], ["O", 0.3505, 0.7538, 0.0244], ["La", 0.2842, 0.5604, 0.9927], ["La", 0.7485, 0.1582, 0.499], ["La", 0.522, 0.7265, 0.1051], ["Si", 0.0483, 0.717, 0.9017], ["N", 0.1483, 0.7849, 0.8163], ["La", 0.694, 0.9809, 0.21], ["Si", 0.527, 0.5283, 0.2833], ["O", 0.1119, 0.6382, 0.6272], ["La", 0.0509, 0.3692, 0.1609], ["O", 0.1351, 0.8717, 0.5951], ["La", 0.1061, 0.455, 0.4709], ["O", 0.5489, 0.728, 0.8535], ["La", 0.9866, 0.0188, 0.9958], ["Si", 0.8487, 0.7702, 0.0812], ["O", 0.9764, 0.4459, 0.3374], ["La", 0.7528, 0.8002, 0.8318], ["N", 0.231, 0.5128, 0.7855], ["O", 0.7341, 0.6905, 0.4691], ["O", 0.7218, 0.8811, 0.6512], ["O", 0.9558, 0.7035, 0.367], ["O", 0.9725, 0.2078, 0.8604], ["O", 0.5424, 0.2301, 0.4466], ["Si", 0.5203, 0.0198, 0.9649], ["O", 0.8252, 0.362, 0.1323], ["O", 0.5863, 0.4021, 0.3158], ["O", 0.5046, 0.9189, 0.6492], ["La", 0.7239, 0.1695, 0.8722], ["Si", 0.9543, 0.1229, 0.7437], ["La", 0.1531, 0.2917, 0.8167], ["O", 0.1088, 0.6559, 0.0036], ["Si", 0.5673, 0.5857, 0.8346], ["O", 0.533, 0.9476, 0.0811], ["O", 0.186, 0.5611, 0.1813], ["Si", 0.1011, 0.5384, 0.729]]}, "run_times": ["r²SCAN and HSE06 on the channel's crystal in our DFT code (4 atoms): 11 s on 16 vCPUs (Intel Xeon).", "melt, quench and vibrations of the glass with PET-MAD, 6 runs (99 atoms): 1,996 to 2,167 s each on 4 vCPUs (AMD EPYC).", "r²SCAN relaxation of the glass in our DFT code, 6 runs (99 atoms): 148 to 774 s each on 16 vCPUs (AMD EPYC, Intel Xeon).", "levels of the glass in our DFT code, once with HSE06 and twice with dielectric-dependent PBE0, 6 runs (99 atoms): 191 to 621 s each on 16 vCPUs (AMD EPYC, Intel Xeon).", "melt and quench of the insulator on the channel with PET-MAD, 10 runs (287 atoms): 774 to 1,277 s each on 16 vCPUs (Intel Xeon).", "r²SCAN relaxation of the stack in our DFT code, 10 runs (377 atoms): 603 to 2,594 s each on 16 vCPUs (AMD EPYC, Intel Xeon)."]}